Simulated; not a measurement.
{"formula": "Ru4H3BC12O12", "space_group": "Cm", "property": "Bader charges", "method": {"name": "r²SCAN+rVV10, with Bader's analysis of the density", "program": "our DFT code", "known_error": "In our tests on over 100 crystals, our DFT code's and VASP's mean charges of an element differed by 0.01 e in the median, and by about 0.3 e at most, in perchlorates, where our DFT code's match a calculation with all the electrons."}, "notes": ["Sites are numbered by element in the order of the structure's list, and are given only where an element's atoms differ by 0.05 e or more.", "A Bader charge is not an oxidation state: in a salt it's usually smaller, and in an alloy it also counts how the atoms share the space.", "Our own script averages the atoms' charges, and gives any maximum of the density on a bond between two like atoms of a non-metal or metalloid to those atoms.", "The remaining notes are on the crystal's structure and ground state.", "In a crystal of molecules, the gap in r²SCAN+rVV10 was typically 35 to 45% narrower than by G₀W₀ in our tests."], "structure": {"cell": {"a": 10.231, "b": 15.39, "c": 6.317, "beta": 112.22}, "sites": [["Ru", "2a", 0, 0, 0], ["Ru", "2a", 0.4412, 0, 0.2861], ["Ru", "4b", 0.2176, 0.0949, 0.3391], ["H", "2a", 0.1226, 0, 0.8659], ["H", "2a", 0.2107, 0, 0.5108], ["H", "2a", 0.3248, 0, 0.9979], ["B", "2a", 0.2211, 0, 0.0829], ["C", "2a", 0.5404, 0, 0.6062], ["C", "2a", 0.8981, 0, 0.1952], ["C", "4b", 0.0509, 0.4062, 0.2439], ["C", "4b", 0.0661, 0.1515, 0.3908], ["C", "4b", 0.2288, 0.178, 0.127], ["C", "4b", 0.3626, 0.145, 0.6], ["C", "4b", 0.388, 0.4085, 0.8159], ["O", "2a", 0.6011, 0, 0.8005], ["O", "2a", 0.8378, 0, 0.3154], ["O", "4b", 0.1174, 0.3493, 0.2254], ["O", "4b", 0.2368, 0.2236, -0.0105], ["O", "4b", 0.3157, 0.3554, 0.7069], ["O", "4b", 0.4471, 0.1781, 0.7528], ["O", "4b", 0.4788, 0.309, 0.4174]], "relaxed_in": "r²SCAN+rVV10", "starting_structure": "a measured one from the Crystallography Open Database"}, "values": {"mean_charges_e": {"Ru": 0.63, "H": -0.39, "B": 0.49, "C": 1.02, "O": -1.18}, "charges_of_unlike_sites_e": {"H1": -0.43, "H2": -0.31, "H3": -0.43}, "mean_basin_volumes_Å3": {"Ru": 15.3, "H": 8.8, "B": 6.8, "C": 10.3, "O": 19.4}}, "ground_state": {"method": "r²SCAN+rVV10", "program": "our DFT code", "energy_above_hull_meV_per_atom": 326, "magnetic_order": "none"}, "notes_on_the_results": {"notes": ["The basins leave out 2% of the cell, where the density is under 0.001 electrons per bohr³.", "The remaining notes are on the crystal's structure and ground state.", "Its volume ends 6% smaller than in the measured structure from which it began. The calculation leaves out thermal and zero-point expansion."]}, "run_times": {"this_property": ["Our DFT code, r²SCAN+rVV10 single point with Bader charges (32 atoms, 96 k-points): 51 s on 16 vCPUs (Intel Xeon)."]}}